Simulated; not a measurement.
{"formula": "CsLiSnSe2", "space_group": "C2/m", "property": "electric field gradients and quadrupole couplings", "method": {"name": "r²SCAN+rVV10", "program": "dft", "known_error": "In our tests on 74 crystals, 83 quadrupole couplings of various elements lay typically 10% from the measured ones, and within 25% four times in five, though small ones can be far off."}, "notes": ["The gradients are for atoms at rest. Vzz is the tensor's principal value of largest size. A coupling is the size of eQVzz/h, for the isotope's tabulated quadrupole moment Q (Stone, IAEA, INDC(NDS)-0833, 2021). A site's number counts its element's sites in the structure's order.", "Spin–orbit coupling is left out, which can move the gradients at and beside Sn. In our tests it moved some heavy elements' by next to nothing, and Bi's in Bi₂Se₃ by over half.", "The remaining notes are on the crystal's structure and ground state.", "The gap in r²SCAN+rVV10 is typically 20 to 30% too narrow, by our tests."], "structure": {"cell": {"a": 15.865, "b": 4.239, "c": 9.85, "beta": 93.32}, "sites": [["Cs", "4i", 0.1465, 0, 0.3062], ["Li", "4i", 0.2015, 0, 0.9297], ["Sn", "4i", 0.4307, 0, 0.234], ["Se", "4i", 0.163, 0, 0.6727], ["Se", "4i", 0.3629, 0, 0.9858]], "relaxed_in": "r²SCAN+rVV10", "starting_structure": "a calculated one from the Alexandria database"}, "values": {"sites": {"Cs": {"Vzz_1e21_V_per_m2": -8.11, "asymmetry": 0.54, "isotope": "133Cs", "quadrupole_coupling_size_MHz": 0.673, "highest_NQR_line_MHz": 0.14}, "Li": {"Vzz_1e21_V_per_m2": -0.047, "asymmetry": 0.32, "Vzz_axis": "along b", "isotope": "7Li", "quadrupole_coupling_size_MHz": 0.046, "highest_NQR_line_MHz": 0.023}, "Sn": {"Vzz_1e21_V_per_m2": -19.9, "asymmetry": 0.07}, "Se1": {"Vzz_1e21_V_per_m2": -20.3, "asymmetry": 0.61}, "Se2": {"Vzz_1e21_V_per_m2": 21.6, "asymmetry": 0.09}}}, "ground_state": {"method": "r²SCAN+rVV10", "program": "dft", "energy_above_hull_meV_per_atom": 73, "magnetic_order": "none"}, "run_times": {"this_property": ["r²SCAN+rVV10 single point with electric field gradients (10 atoms, 120 k-points): 13 s on 16 vCPUs (Intel Xeon)."]}}